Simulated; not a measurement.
{"formula": "Mg4Rh", "space_group": "Pbam", "property": "electric field gradients and quadrupole couplings", "method": {"name": "r²SCAN", "program": "dft", "known_error": "In our tests on 74 crystals, 83 quadrupole couplings of various elements lay typically 10% from the measured ones, and within 25% four times in five, though small ones can be far off."}, "notes": ["The gradients are for atoms at rest. Vzz is the tensor's principal value of largest size. A coupling is the size of eQVzz/h, for the isotope's tabulated quadrupole moment Q (Stone, IAEA, INDC(NDS)-0833, 2021). A site's number counts its element's sites in the structure's order.", "The remaining notes are on the crystal's structure and ground state.", "Another structure of this formula, one from Alexandria in space group I4/m, lies 95 meV per atom below the crystal."], "caution": "Some of these results are doubtful; see the notes after them.", "values": {"sites": {"Mg1": {"Vzz_1e21_V_per_m2": -1.82, "asymmetry": 0.72, "Vzz_axis": "at 21° to its shortest bond (to Rh)", "isotope": "25Mg", "quadrupole_coupling_size_MHz": 8.74, "highest_NQR_line_MHz": 2.42}, "Mg2": {"Vzz_1e21_V_per_m2": -2.0, "asymmetry": 0.71, "Vzz_axis": "along c", "isotope": "25Mg", "quadrupole_coupling_size_MHz": 9.63, "highest_NQR_line_MHz": 2.67}, "Rh": {"Vzz_1e21_V_per_m2": -2.54, "asymmetry": 0.13}}}, "structure": {"cell": {"a": 5.496, "b": 7.928, "c": 4.617}, "sites": [["Mg", "4g", 0.0882, 0.3268, 0], ["Mg", "4h", 0.2288, 0.0809, 0.5], ["Rh", "2a", 0, 0, 0]], "relaxed_in": "r²SCAN", "starting_structure": "a calculated one from the Alexandria database"}, "ground_state": {"method": "r²SCAN", "program": "dft", "energy_above_hull_meV_per_atom": 105, "magnetic_order": "none"}, "notes_on_the_results": {"notes": ["At Rh, a coarser mesh of k-points may change the gradient by up to a quarter, or by 0.04 × 10²¹ V/m² where it is small."]}, "run_times": {"this_property": ["r²SCAN single point with electric field gradients, 2 runs (10 atoms): 18 s (2,002 k-points) and 19 s (972 k-points) on 16 vCPUs (Intel Xeon)."]}}